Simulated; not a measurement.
{"formula": "Rb2PbGeO4", "space_group": "Pmmn", "property": "effective masses", "method": {"name": "r²SCAN without spin–orbit coupling or phonons, as the bare bands' conductivity masses, averaged over each edge's carriers at 300 K", "program": "The DFT code and BoltzTraP2 26.3.1", "known_error": "Without spin–orbit coupling, masses in compounds of Tl, Pb, Bi, Po or At can be far off, and in our tests on two lead chalcogenides were about four times the measured ones or more."}, "notes": ["A carrier's mass is the harmonic mean over directions.", "The distance to the next band is the least at one k-point, among the states within 0.1 eV of the edge.", "Spin–orbit coupling on its heavy atoms can change the masses markedly.", "Coordinates of k are in the reciprocal axes of the conventional cell.", "The remaining notes are on the crystal's structure and ground state.", "The gap in r²SCAN is typically 20 to 30% too narrow, by our tests.", "With spin–orbit coupling a gap in r²SCAN is usually too narrow, so it needn't be nearer the real one than the gap without."], "structure": {"origin_choice": 2, "cell": {"a": 5.99, "b": 8.011, "c": 6.429}, "sites": [["Rb", "4e", 0.25, 0.0121, 0.2404], ["Pb", "2a", 0.25, 0.25, 0.7445], ["Ge", "2b", 0.25, 0.75, 0.6586], ["O", "4e", 0.25, 0.5644, 0.801], ["O", "4f", 0.5107, 0.25, 0.5076]], "relaxed_in": "r²SCAN", "starting_structure": "a calculated one from the Alexandria database"}, "values": {"electron_mass_mₑ": 1.1, "electron_masses_by_direction_mₑ": {"along a": 0.92, "along c": 1.0, "along b": 1.4}, "electron_density_of_states_mass_mₑ": 3.8, "effective_density_of_conduction_states_at_300_K_per_cm3": 1.9e+20, "conduction_bottom_at": "near k = (0.26, 0, 0)", "distance_to_the_next_conduction_band_eV": 0.0, "hole_mass_mₑ": 1.1, "hole_masses_by_direction_mₑ": {"along b": 0.39, "along a": 9.9, "along c": 10}, "hole_density_of_states_mass_mₑ": 5.6, "effective_density_of_valence_states_at_300_K_per_cm3": 3.4e+20, "valence_top_at": "zone-boundary point k = (0.5, 0.5, 0)", "distance_to_the_next_valence_band_eV": 0.0}, "ground_state": {"method": "r²SCAN", "program": "dft", "energy_above_hull_meV_per_atom": 25, "magnetic_order": "none"}, "notes_on_the_results": {"notes": ["The conduction band comes within 0.02 eV of its bottom at the zone-boundary point k = (0.5, 0.5, 0) too.", "Two bands meet at the valence top, to within 5 meV."]}, "run_times": {"this_property": ["r²SCAN single point with band energies, 2 runs (16 atoms, 36 k-points): 13 s (bands at 2 k-points) and 24 s (bands at 39 k-points) on 4 vCPUs (Intel Xeon).", "r²SCAN single point with band energies, 5 runs (16 atoms, 36 k-points): from 10 s (bands at 222 k-points) to 27 s (bands at 320 k-points) on 16 vCPUs, summing to 77 s.", "BoltzTraP2, band interpolation and Boltzmann transport (16 atoms, 4 bands, 733 irreducible k-points): 17 s on 4 vCPUs (AMD EPYC).", "Together these used 24 vCPU-minutes."]}}